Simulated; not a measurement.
{"step": "the O vacancy + H₂ → 2 H on its cations", "site": "a vacancy of O", "place": "6.3 Å into the amorphous InGaZnO₄ from interface 2, amorphous InGaZnO₄ over amorphous SiO₂", "stack": "amorphous SiO₂ on amorphous InGaZnO₄", "series": ["the reactions of one O vacancy (at O192, a vacancy of O) in a stack of amorphous SiO₂ on amorphous InGaZnO₄, by the reagent", "the step the O vacancy + H₂ → 2 H on its cations, at the O vacancy of amorphous InGaZnO₄ in a stack of amorphous SiO₂ on amorphous InGaZnO₄, by its depth at interface 2, amorphous InGaZnO₄ over amorphous SiO₂"], "model": "The clean cell has 245 atoms and is 11.0 × 11.0 Å in the plane. It repeats 14 Å of amorphous InGaZnO₄ and 12 Å of amorphous SiO₂, with no vacuum. The periodic stack has 14 Å of amorphous InGaZnO₄ and 12 Å of amorphous SiO₂, with two abrupt interfaces and no hydrogen. Both glasses were melted and quenched together, with walls to keep their cations from mixing, on the learned potential NEP89, and then annealed on the learned potential PET-MAD, while a restraint kept the layers from polarising along the normal. This one was chosen from 8 that r²SCAN relaxed, by their energies, gaps, built-in fields and odd coordinations. r²SCAN aged it by keeping whichever of 644 local disturbances lowered it, and relaxed its atoms and its period at a fixed area. The disorder of so small a cell leaves a built-in field of about 0.6 V/nm in the amorphous SiO₂, in r²SCAN. It is one model of many possible local structures.", "method": "Plane-wave PAW DFT in our DFT code, with waves that fade out about a cutoff of 510 eV and end at 561, the one k-point (¼, ¼, ¼) and 0.01 eV of Gaussian smearing. A model of springs sketched routes for this step, with its possible partners and the sides from which they meet. PET-MAD and another learned potential followed those, and proposed 4 routes. The meta-GGA r²SCAN took a single point at each one's top, and relaxed the ends of each, with all atoms free in a fixed lattice. It ran a climbing-image nudged elastic band of five inner images on 2 of them, and the one with about the lowest top is given, with a preference for the named bonds and for low ends. The screened hybrid HSE06 then relaxed that route's ends and band again. The values in the double range-separated hybrid HISS are single points on HSE06's structures. The values in r²SCAN+rVV10 and the GGA RPBE are single points on r²SCAN's structures. The periodic images of each stage's fitted dipole are removed by this study's own model of layered dielectrics. Every functional's start, top and end were solved with a search for lower electronic states. This is one step at one site of one model, and another mechanism can be lower. The energies have no vibrations, tunnelling or temperature.", "known_errors": "Against 10 measured activation energies of H₂'s reaction with dangling bonds and of the H's loss, with zero-point terms, HSE06 was 0.35 eV off on average (16% of their size). That missed our marks, but beat predicting no change between like cases. The others' mean misses were: HISS 0.36 eV (17%), r²SCAN 0.39 eV (18%). At the Si and Ge of a channel, its barriers counted from H₂ in the gas were on average 0.33 eV too low (21%), and its energies to free an H atom 0.48 eV too high (18%). Some of the measured barriers count from H₂ dissolved in the oxide, which could move that first error by 0.1 eV (6%) either way. Those are all in Si, SiGe, SiC or SiO₂, and no other material's, passivant's or step's energy was checked. In 162 cases drawn at random, a wider search from another seed found a top over 0.1 eV lower in r²SCAN for 11, by up to 1.05 eV (65% of its barrier). In 124 cases, VASP's r²SCAN barrier on the same structures differed by 0.01 eV on average (0.9%). A site alone was relaxed once from the clean stack's structure, with no search for lower forms. ", "notes": ["In HSE06 the program warned that an end may lie above its minimum, which would make the barrier from it too low.", "In HSE06 the path passes a well of at least 0.29 eV, so it is more than one step, and only one of its tops was climbed.", "In HSE06 the path dips at least 0.05 eV under its start on that side of the top, so the barrier from that dip is higher.", "In r²SCAN another route's end, with the products placed otherwise, lies 0.09 eV under this one's, so the barrier from there is that much higher.", "In HSE06, HISS, r²SCAN, r²SCAN+rVV10 and RPBE the start has two electrons in the stack's own bands, or on atoms further from the site. Its energy then may depend on this thin cell, so no barrier or reaction energy uses it."], "conventions": "The reaction energy is the end's less the start's. Each is this route's own local minimum, with the reactants or the products side by side, and their lowest form can lie well under it. Atoms keep their numbers in the clean stack, but for added ones and the site's own H, which follow those, and z runs across the layers. Each near atom is given in one periodic image, so a bond may cross the cell's edge. An IAO charge is an atom's charge in our DFT code's intrinsic atomic orbitals.", "bonds_in_HSE06": {"broken": ["In27–O232", "Zn58–O83", "H246–H247"], "formed": ["Ga12–O111", "In27–H247", "In33–H247", "Zn46–H246", "Zn58–H246"]}, "reverse_barrier_eV": {"HSE06": 0.85, "HISS": 1.09, "r²SCAN": 0.73, "r²SCAN+rVV10": 0.71, "RPBE": 0.44}, "eV over the neutral site alone and H₂ in the gas": {"top": {"HSE06": 1.38, "HISS": 1.41, "r²SCAN": 1.24, "r²SCAN+rVV10": 1.15, "RPBE": 1.67}, "end": {"HSE06": 0.53, "HISS": 0.32, "r²SCAN": 0.51, "r²SCAN+rVV10": 0.44, "RPBE": 1.23}}, "paths": {"HSE06": {"distance_along_it_angstrom": [0.0, 1.14, 2.27, 3.12, 4.5, 5.88, 7.44], "uncorrected_energy_eV": [0.0, 0.24, -0.01, -0.05, 0.4, -0.49, -0.45], "lengths_angstrom": {"Ga12–O111": [2.88, 2.61, 2.11, 2.06, 2.13, 2.11, 2.19], "In27–O232": [2.17, 2.74, 3.27, 3.34, 3.11, 3.3, 2.54], "In27–H247": [2.81, 2.78, 2.75, 2.72, 2.05, 1.77, 1.76], "In33–H246": [2.59, 2.77, 2.93, 3.01, 2.73, 2.89, 2.74], "In33–H247": [2.98, 2.92, 2.91, 2.83, 2.21, 1.96, 2.0], "Zn46–H246": [2.16, 2.04, 2.08, 2.04, 1.66, 1.63, 1.61], "Zn58–O83": [2.16, 2.17, 2.17, 2.16, 2.28, 3.29, 3.33], "Zn58–H246": [2.85, 2.73, 2.69, 2.64, 2.73, 1.74, 1.76], "H246–H247": [0.76, 0.76, 0.75, 0.76, 0.99, 2.0, 1.86]}}, "r²SCAN": {"distance_along_it_angstrom": [0.0, 0.5, 1.74, 2.78, 3.92, 4.89, 5.87], "uncorrected_energy_eV": [0.0, 0.06, 0.37, 0.34, 0.66, 0.1, -0.08], "lengths_angstrom": {"Ga12–O111": [2.88, 2.74, 2.37, 2.13, 2.19, 2.18, 2.21], "In27–O232": [2.18, 2.22, 3.04, 3.22, 2.97, 2.85, 2.51], "In27–H247": [2.82, 2.94, 2.83, 2.66, 2.06, 1.75, 1.77], "In33–H246": [2.58, 2.68, 2.83, 2.97, 2.67, 2.7, 2.73], "In33–H247": [2.94, 2.99, 2.91, 2.65, 2.2, 1.96, 1.97], "Zn46–H246": [2.39, 2.36, 2.24, 2.0, 1.66, 1.57, 1.6], "Zn58–O83": [2.19, 2.19, 2.2, 2.17, 2.25, 2.84, 3.3], "Zn58–H246": [2.87, 2.81, 2.72, 2.61, 2.78, 2.12, 1.75], "H246–H247": [0.75, 0.75, 0.75, 0.76, 0.97, 1.79, 1.87]}}}, "hydrogen's_vibrations_in_r²SCAN": {"moving_atoms_with_all_others_held": ["H246", "H247"], "harmonic_modes_per_cm": {"start": [334, 371, 457, 567, 683, 4233], "top": [81, 591, 743, 990, 1153, 1559], "end": [532, 725, 1062, 1127, 1583, 1711], "H₂ in the gas": [4437]}, "note": "The top's unstable mode needs atoms that are held here, so it isn't among these, and the top's zero-point term keeps a mode too many.", "zero_point_energy_to_add_eV": {"barrier": {"H": -0.095, "D": -0.067}, "top_over_H₂_in_the_gas": {"H": 0.04, "D": 0.03}, "reverse_barrier": {"H": -0.101, "D": -0.071}, "reaction_energy": {"H": 0.006, "D": 0.004}}}, "rates": {"about": "Estimates as (kT/h) exp(−barrier/kT), with any zero-point term above, and with no entropy or tunnelling. They are for atoms that already lie as at that end, so the supply of a reactant isn't in them. A barrier under 0.15 eV has none, nor has a path with no top between its ends, or an end that is held or that lies over a dip. The isotope ratio is from the harmonic partition functions of the modes above. An error of 0.1 eV is a factor of 18 at 125 °C, and of 6 at 400 °C.", "reverse at 125 °C": {"log10_per_second": {"HSE06": 3.4, "HISS": 0.4, "r²SCAN": 5.0, "r²SCAN+rVV10": 5.2, "RPBE": 8.6}, "spread_in_decades": 8.2, "rate_over_that_with_D_for_every_moving_H": 1.8}, "reverse at 400 °C": {"log10_per_second": {"HSE06": 7.5, "HISS": 5.7, "r²SCAN": 8.4, "r²SCAN+rVV10": 8.6, "RPBE": 10.6}, "spread_in_decades": 4.9, "rate_over_that_with_D_for_every_moving_H": 1.3}}, "electrons_in_HSE06": {"gap of amorphous InGaZnO₄, eV": 2.62, "start": {"iao_charges": {"H246": 0.0, "H247": 0.01, "Zn46": 1.5, "Zn58": 1.5, "In33": 1.18, "In27": 1.12}}, "top": {"iao_charges": {"H246": -0.32, "H247": -0.01, "Zn46": 1.46, "Zn58": 1.51, "In33": 1.09, "In27": 0.78}, "localised orbitals over the valence edge of amorphous InGaZnO₄": [{"eV": 2.1, "spin": "both", "filling": 1.0, "largest_shares": {"H246": 0.17, "In27": 0.16, "H247": 0.16, "O232": 0.08}}]}, "end": {"iao_charges": {"H246": -0.56, "H247": -0.23, "Zn46": 1.46, "Zn58": 1.48, "In33": 1.17, "In27": 1.03}, "localised orbitals over the valence edge of amorphous InGaZnO₄": [{"eV": 0.68, "spin": "both", "filling": 1.0, "largest_shares": {"H247": 0.21, "H246": 0.2, "O232": 0.1, "Zn46": 0.06}}]}}, "ends_in_HSE06": {"start": [{"atom": "H246", "bonds_angstrom": {"H247": 0.758}}, {"atom": "H247", "bonds_angstrom": {"H246": 0.758}}, {"atom": "Zn46", "bonds_angstrom": {"O242": 1.902, "O69": 1.933, "O227": 2.034}, "bond_angles_degrees": [96.0, 109.9, 153.9]}, {"atom": "Zn58", "bonds_angstrom": {"O78": 1.949, "O221": 1.992, "O73": 2.057, "O83": 2.163}, "bond_angles_degrees": [97.9, 102.3, 108.1, 109.4, 110.9, 126.6]}, {"atom": "In33", "bonds_angstrom": {"O218": 2.075, "O125": 2.078, "O232": 2.098, "O111": 2.138, "O115": 2.146}}, {"atom": "In27", "bonds_angstrom": {"O231": 2.132, "O121": 2.165, "O232": 2.174, "O89": 2.187, "O225": 2.192, "O221": 2.408}}], "end": [{"atom": "H246", "bonds_angstrom": {"Zn46": 1.614, "Zn58": 1.762}, "bond_angles_degrees": [110.3]}, {"atom": "H247", "bonds_angstrom": {"In27": 1.762, "In33": 1.997}, "bond_angles_degrees": [122.2]}, {"atom": "Zn46", "bonds_angstrom": {"H246": 1.614, "O242": 1.999, "O69": 2.002, "O227": 2.064}, "bond_angles_degrees": [87.5, 91.9, 108.8, 111.8, 114.9, 142.8]}, {"atom": "Zn58", "bonds_angstrom": {"H246": 1.762, "O78": 1.929, "O221": 1.936, "O73": 2.029}, "bond_angles_degrees": [93.0, 100.5, 100.6, 115.4, 118.0, 120.7]}, {"atom": "In33", "bonds_angstrom": {"H247": 1.997, "O125": 2.073, "O218": 2.084, "O232": 2.107, "O115": 2.236, "O111": 2.285}}, {"atom": "In27", "bonds_angstrom": {"H247": 1.762, "O225": 2.159, "O121": 2.173, "O231": 2.2, "O89": 2.201}}]}, "near_atoms_in_HSE06_angstrom": {"start": {"H247": [0.42, 0.59, 0.62], "H246": [1.09, 0.36, 0.35], "In27": [-2.08, -0.65, 0.26], "In33": [0.87, -1.32, -1.61], "Zn46": [1.39, 2.49, 0.37], "O221": [-1.04, 0.41, 2.16], "O125": [0.37, -2.78, -0.22], "O89": [-2.38, 1.41, -0.41], "O111": [2.61, -0.94, -0.44], "Zn48": [0.09, -2.67, 1.72], "Zn58": [0.64, 0.03, 3.15], "O227": [0.68, 2.77, -1.52], "O218": [1.61, 0.17, -2.85], "O78": [1.46, -1.62, 2.51], "O232": [-1.17, -0.85, -1.71], "O69": [-0.21, 3.09, 1.28], "O231": [-1.95, -2.08, 1.84], "In40": [-1.3, 3.2, -0.65], "O242": [3.2, 1.9, 0.3], "Zn44": [-1.91, 0.8, -2.51], "O73": [1.93, 1.6, 2.84], "Ga10": [3.72, 0.47, -0.82], "O121": [-3.66, 0.1, 1.53], "O225": [-3.57, -1.88, -0.77], "Ga9": [-2.76, -0.64, 3.2], "Zn47": [-2.32, -2.44, -2.23], "O115": [2.0, -2.6, -2.91], "Ga12": [3.54, -3.16, -2.03], "Ga7": [0.17, 5.01, 1.51], "O83": [0.1, 0.49, 5.19], "O189": [1.43, 5.29, 0.13], "Ga18": [0.9, -1.08, 5.89]}, "top, those over 0.1 Å from the start": {"H247": [0.0, 0.0, 0.0], "H246": [0.81, 0.45, 0.37], "In27": [-1.95, -0.6, 0.15], "In33": [0.53, -1.26, -1.74], "Zn46": [1.23, 2.05, 0.5], "O221": [-1.1, 0.43, 2.31], "O125": [0.35, -2.81, -0.35], "O89": [-2.52, 1.49, -0.37], "O111": [2.69, -1.21, -0.59], "Zn48": [0.04, -2.64, 1.57], "Zn58": [0.63, 0.0, 3.05], "O218": [1.62, 0.21, -2.74], "O232": [-1.24, -1.11, -2.84], "O242": [3.17, 1.8, 0.29], "Zn44": [-2.01, 0.62, -3.09], "Ga10": [3.66, 0.36, -0.82], "O225": [-3.5, -1.86, -0.85], "Zn47": [-2.45, -2.53, -2.41], "O115": [1.89, -2.53, -2.95], "Ga12": [3.3, -2.86, -1.78]}, "end, those over 0.1 Å from the start": {"H247": [-0.27, -0.63, 0.05], "H246": [1.16, 0.45, 0.53], "In27": [-2.03, -0.71, 0.16], "In33": [0.73, -1.28, -1.55], "Zn46": [1.27, 2.05, 0.32], "O221": [-1.07, 0.41, 2.3], "O125": [0.46, -2.93, -0.34], "O89": [-2.41, 1.34, -0.53], "O111": [2.81, -1.23, -0.62], "Zn48": [0.11, -2.76, 1.58], "Zn58": [0.84, 0.07, 2.22], "O218": [1.62, 0.18, -2.74], "O78": [1.53, -1.73, 2.32], "O232": [-1.25, -1.0, -2.24], "O242": [3.26, 1.82, 0.28], "Zn44": [-1.95, 0.73, -2.67], "Ga10": [3.74, 0.37, -0.81], "O121": [-3.57, 0.06, 1.48], "Ga9": [-2.61, -0.63, 3.17], "Zn47": [-2.37, -2.55, -2.37], "Ga12": [3.41, -2.94, -1.85], "Ga7": [0.23, 4.9, 1.5], "O83": [0.0, 0.65, 5.39], "Ga18": [0.82, -0.96, 5.76]}}, "other_routes_in_r²SCAN": ["It came to the given one's energies again."], "run_times": ["r²SCAN relaxation in our DFT code (245 atoms): 102 s on 16 vCPUs (AMD EPYC).", "r²SCAN single point with a search for lower states in our DFT code, 5 runs (244 to 246 atoms): 126 to 433 s each on 16 vCPUs (AMD EPYC, Intel Xeon).", "sketches of the reaction's routes from a model of springs: 5 s on 2 vCPUs (AMD EPYC).", "searches for saddles and their ends with a learned potential, and not DFT (246 atoms): 34 s on one shared H100.", "r²SCAN single point in our DFT code, 4 runs (246 atoms): 44 to 127 s each on 16 vCPUs (AMD EPYC, Intel Xeon).", "r²SCAN relaxation of a reaction's end in our DFT code, 9 runs (244 to 246 atoms): 86 to 397 s each on 16 vCPUs (AMD EPYC, Intel Xeon).", "search of the reaction's routes with the learned potential PET-MAD (246 atoms): 1,660 s on 16 vCPUs (AMD EPYC).", "r²SCAN elastic band in our DFT code, 2 runs (246 atoms): 1,508 to 1,601 s each on 16 vCPUs (AMD EPYC, Intel Xeon).", "HSE06 relaxation in our DFT code (245 atoms): 22 s on one H200.", "HSE06 single point with a search for lower states in our DFT code, 5 runs (244 to 246 atoms): 34 to 40 s each on one H200.", "HSE06 relaxation of a reaction's end in our DFT code, 3 runs (244 to 246 atoms): 17 to 24 s each on one H200.", "HSE06 elastic band in our DFT code (246 atoms): 124 s on one H200.", "HISS single point with a search for lower states in our DFT code, 5 runs (244 to 246 atoms): 50 to 61 s each on one H200.", "RPBE single point with a search for lower states in our DFT code, 5 runs (244 to 246 atoms): 84 to 143 s each on 16 vCPUs (AMD EPYC, Intel Xeon).", "r²SCAN+rVV10 single point with a search for lower states in our DFT code, 5 runs (244 to 246 atoms): 108 to 358 s each on 16 vCPUs (AMD EPYC, Intel Xeon).", "r²SCAN displacements of hydrogen in our DFT code, 3 runs (246 atoms): 273 to 775 s each on 16 vCPUs (AMD EPYC, Intel Xeon)."]}